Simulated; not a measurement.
{"formula": "LaAl(BO3)2", "space_group": "R-3", "property": "relaxed structure and formation energy", "method": {"name": "r²SCAN", "program": "dft", "known_error": "On oxides and halides in our tests, it missed measured formation enthalpies by 0.07 eV per atom and volumes by 1% on average. Its competing phases and elements may have used any of our builds. Put on one zero, their energies agreed within 0.13 meV per atom in nine of ten, but about one magnetic run in fifty ended in another state."}, "notes": ["A learned potential took the relaxation's first steps, and DFT finished it. No distortion of lower symmetry was looked for, except any that an order of spins or orbitals brings, so the crystal may be unstable against one.", "The hull is built from a list of measured and predicted phases of these elements, in the same method. Most of those were relaxed by a learned potential and then loosely by DFT, which in a few left the potential's cell as it was.", "Our list of phases has no other structure of this formula, so none was compared.", "The gap in r²SCAN is typically 20 to 30% too narrow, by our tests."], "values": {"formation_energy_eV_per_atom": -3.149, "energy_above_hull_meV_per_atom": 10, "cohesive_energy_eV_per_atom": 6.84, "band_gap_eV": 5.24, "gap_is_direct": false, "least_direct_gap_eV": 5.33, "density_g_per_cm3": 4.46, "volume_Å3_per_atom": 10.54, "magnetic_order": "none", "dimensions_of_bonding": 3, "is_polar": false, "nearest_neighbours_Å": {"B–O": 1.37, "Al–O": 1.91, "La–O": 2.48}, "neighbours": {"La": "6 O at 2.48 Å [LaO₆ octahedron, angles 87 to 93°; 6 more O at 3.21 Å]", "Al": "6 O at 1.91 Å [AlO₆ octahedron]", "B": "3 O at 1.37 Å", "O": "1 B at 1.37 Å, 1 Al at 1.91 Å (B–O–Al 129°) and 1 La at 2.48 Å"}, "shortest_distances_of_other_pairs_Å": {"La–Al": 3.83}, "lowest_mixture_of_other_formulas": [{"formula": "LaAl3(BO3)4", "space_group": "R32", "share_of_atoms": 0.667, "formation_energy_eV_per_atom": -3.067, "structure_is_by_analogy": true}, {"formula": "LaBO3", "space_group": "Pnma", "share_of_atoms": 0.333, "formation_energy_eV_per_atom": -3.343, "structure_is_from": "the Materials Project"}], "energy_above_that_mixture_meV_per_atom": 10}, "structure": {"cell": {"a": 4.804, "c": 15.83}, "sites": [["La", "3a", 0, 0, 0], ["Al", "3b", 0, 0, 0.5], ["B", "6c", 0, 0, 0.2341], ["O", "18f", 0.0205, 0.4199, 0.9046]], "relaxed_in": "r²SCAN", "before_relaxation": {"source": "a calculated one from the Alexandria database", "space_group": "R-3", "cell": {"a": 4.833, "c": 15.98}, "sites": [["La", "3a", 0, 0, 0], ["Al", "3b", 0, 0, 0.5], ["B", "6c", 0, 0, 0.2342], ["O", "18f", 0.0211, 0.4169, 0.9048]]}}, "notes_on_the_results": {"notes": ["Through its 6 O, La shares corners with 6 Al and 6 B. Through its 6 O, Al shares corners with 6 La and 6 B. Through its 3 O, B shares corners with 3 La and 3 Al.", "The formation energy is relative to double hcp La, fcc Al, α-rhombohedral B and O₂ molecules.", "No moments survive from a start with parallel spins.", "The band gap is indirect, from a point near k = (0.27, −0.24, 0.44) to the zone-boundary point k = (0, 0, 1.5). The least direct gap lies at a point near k = (0.02, 0.11, 1.11). Here k is in the reciprocal axes of the conventional cell."]}, "run_times": {"relaxation_and_ground_state": ["The learned potential PET-MAD, first guess at the structure, which DFT may not use (10 atoms): 18 s on 4 vCPUs (AMD EPYC).", "r²SCAN single point, 2 runs (10 atoms): 9 s (98 k-points, spin-polarised) and 9 s (432 k-points) on 4 vCPUs (AMD EPYC).", "r²SCAN relaxation (10 atoms, 98 k-points, 5 steps): 13 s on 4 vCPUs (AMD EPYC).", "r²SCAN single point with band energies, 3 runs (10 atoms, 98 k-points): from 8 s (bands at 19 k-points) to 15 s (bands at 140 k-points) on 4 vCPUs (AMD EPYC), summing to 34 s.", "Together these used 5.5 vCPU-minutes."]}}